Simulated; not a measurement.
{"formula": "Hf4Rh3Cu", "space_group": "I4/mmm", "property": "relaxed structure and formation energy", "method": {"name": "r²SCAN", "program": "dft", "known_error": "On alloys and other crystals with few anions or none in our tests, it missed measured formation enthalpies by 0.05 eV per atom and volumes by 1.5% on average. Its competing phases and elements may have used any of our builds. Put on one zero, their energies agreed within 0.13 meV per atom in nine of ten, but about one magnetic run in fifty ended in another state."}, "notes": ["The values with spin–orbit coupling rest on a further run, with no atom moved. All the others leave it out.", "The hull is built from a list of measured and predicted phases of these elements, in the same method. Most of those were relaxed by a learned potential and then loosely by DFT, which in a few left the potential's cell as it was.", "In our tests the cohesive energies of 22 transition metals missed by 0.4 eV per atom on average, and a compound carries its elements' errors in proportion.", "The states at the Fermi level are averaged over about 0.1 eV.", "A label such as Rh1 counts that element's sites, in the structure's order.", "The formation energy is relative to hcp Hf, fcc Rh and fcc Cu.", "Our list of phases has no other structure of this formula, so none was compared."], "values": {"formation_energy_eV_per_atom": -0.692, "energy_above_hull_meV_per_atom": 62, "cohesive_energy_eV_per_atom": 6.4, "band_gap_eV": 0.0, "states_at_fermi_level_per_eV_per_atom": 0.7, "unenhanced_sommerfeld_coefficient_mJ_per_K2_per_mol_of_atoms": 1.66, "density_g_per_cm3": 13.15, "volume_Å3_per_atom": 17.15, "magnetic_order": "none", "formation_energy_with_spin_orbit_eV_per_atom": -0.7, "band_gap_with_spin_orbit_eV": 0.0, "states_at_fermi_level_with_spin_orbit_per_eV_per_atom": 0.69, "dimensions_of_bonding": 3, "is_polar": false, "nearest_neighbours_Å": {"Hf–Rh": 2.78, "Hf–Cu": 2.81}, "neighbours": {"Hf": "6 Rh (2 at 2.78, 2 at 2.81 and 2 at 2.86 Å), 2 Cu at 2.81 Å and 6 Hf (1 at 3.17, 1 at 3.18 and 4 at 3.29 Å)", "Rh1": "8 Hf at 2.81 Å, 2 Rh at 3.24 Å and 4 Cu at 3.29 Å", "Rh2": "8 Hf (4 at 2.78 and 4 at 2.86 Å), 1 Cu at 3.10 Å and 5 Rh (1 at 3.24 and 4 at 3.29 Å)", "Cu": "8 Hf at 2.81 Å and 6 Rh (2 at 3.10 and 4 at 3.29 Å)"}, "lowest_mixture_of_other_formulas": [{"formula": "HfRh", "space_group": "Cmcm", "share_of_atoms": 0.75, "formation_energy_eV_per_atom": -0.946, "structure_is_by_analogy": true}, {"formula": "Hf7Cu10", "space_group": "Cmce", "share_of_atoms": 0.164, "formation_energy_eV_per_atom": -0.19, "structure_is_from": "the Materials Project"}, {"formula": "Hf2Cu", "space_group": "I4/mmm", "share_of_atoms": 0.086, "formation_energy_eV_per_atom": -0.153, "structure_is_from": "the Materials Project"}], "energy_above_that_mixture_meV_per_atom": 62}, "structure": {"cell": {"a": 4.649, "c": 12.692}, "sites": [["Hf", "8g", 0, 0.5, 0.1248], ["Rh", "2a", 0, 0, 0], ["Rh", "4e", 0, 0, 0.2557], ["Cu", "2b", 0, 0, 0.5]], "relaxed_in": "r²SCAN", "before_relaxation": {"source": "a calculated one from the Alexandria database", "space_group": "I4/mmm", "cell": {"a": 4.668, "c": 12.842}, "sites": [["Hf", "8g", 0, 0.5, 0.1246], ["Rh", "2a", 0, 0, 0], ["Rh", "4e", 0, 0, 0.2608], ["Cu", "2b", 0, 0, 0.5]]}}, "notes_on_the_results": {"notes": ["DFT reaches this structure both by itself and after a learned potential has taken the relaxation's first steps. No distortion of lower symmetry was looked for, except any that an order of spins or orbitals brings, so the crystal may be unstable against one.", "No lower state came from starting with parallel or opposed spins."]}, "run_times": {"relaxation_and_ground_state": ["The learned potential PET-MAD, first guess at the structure, which DFT may not use (8 atoms): 12 s on 4 vCPUs (AMD EPYC).", "r²SCAN single point, 12 runs: from 10 s (8 atoms, 75 k-points, spin-polarised) to 36 s (16 atoms, 128 k-points, spin-polarised, light settings) on 4 vCPUs (AMD EPYC), summing to 3.7 min.", "r²SCAN single point (16 atoms, 128 k-points, spin-polarised, light settings): 23 s on 16 vCPUs (AMD EPYC).", "r²SCAN relaxation, 2 runs (8 atoms): 12 s (147 k-points, 4 steps) and 24 s (256 k-points, 7 steps) on 4 vCPUs (AMD EPYC).", "r²SCAN single point with band energies (8 atoms, 400 k-points, bands at 153 k-points): 29 s on 4 vCPUs (AMD EPYC).", "r²SCAN single point with density of states (8 atoms, 147 k-points, 1,176-point k-mesh for the density of states): 15 s on 4 vCPUs (AMD EPYC).", "r²SCAN+SOC single point with density of states (8 atoms, 147 k-points, 1,176-point k-mesh for the density of states): 19 s on 16 vCPUs (AMD EPYC).", "Together these used 32 vCPU-minutes."]}}